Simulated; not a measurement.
{"formula": "K2CuCrS4", "space_group": "Fddd", "property": "orbital make-up of the electronic states", "method": {"name": "r²SCAN+rVV10, with Löwdin's projections of the states", "program": "our DFT code", "known_error": "In our tests on 61 crystals, our DFT code and VASP agreed within 0.05 eV on a centre and 1 point on a share nine times in ten, but another choice of orbitals often changes a share by 10 to 60% of itself, and typically moves a centre by 0.1 eV, or by 0.3 for an early metal's d and 0.7 for a metal's p."}, "notes": ["Our DFT code projects the states on free atoms' orbitals, made orthogonal by Löwdin's method, and our own script averages over energy, so counts and shares are approximate.", "A shell's centre is the mean energy of the middle 80% of its filled states, over all its element's atoms, and its marks are the means around their 10% and 90% points. Its count includes its share of the bonds, so a formally empty shell has one too.", "Energies are from the Fermi level, and states are counted down to −12 eV, or −17 for K 3p, Cr 3d and S 3p. A shell may have gaps between its marks, so its centre is a mean and needn't be a level. Weight in a distant band can pull a mark far out, and the centre too.", "Densities of states are of both spins, and are converged to about 5%, except beside narrow peaks and in dips. Those at the Fermi level are averaged over about 0.1 eV, so beside a steep edge they take in its tail.", "The empty d shell of K isn't projected on, though those of Ca, Sr and Ba are. So the other atoms' figures take in part of that weight, and can read up to about a fifth higher than they would beside one of those three.", "The rest of the states lies in shells that aren't named, such as most elements' outer s, or in no orbital, as between the atoms. Most metals' empty p shells aren't projected on, so their neighbours' counts and shares take in part of that weight.", "The remaining notes are on the crystal's structure and ground state.", "Without a U, r²SCAN+rVV10 can turn an insulating sulfide or selenide with moments into a metal, as r²SCAN did GaV₄S₈ in our tests, though most such metals had no gap in HSE06 either.", "r²SCAN+rVV10 can give a metal moments that are too large, or that the real one lacks, and can choose the wrong order."], "caution": "The crystal's structure or ground state is in some doubt; see the notes after the results.", "structure": {"origin_choice": 2, "cell": {"a": 5.391, "b": 12.635, "c": 22.126}, "sites": [["K", "16g", 0.125, 0.125, 0.4452], ["Cu", "8a", 0.125, 0.125, 0.125], ["Cr", "8b", 0.125, 0.125, 0.625], ["S", "32h", 0.1057, 0.2762, 0.9302]], "relaxed_in": "r²SCAN+rVV10", "starting_structure": "a calculated one, made by putting other elements into a structure from the Materials Project or the Crystallography Open Database and relaxing it with the learned potential PET-OMat"}, "values": {"filled_shells": {"K 3p": {"electrons_per_atom": 6.0, "centre_eV": -13.8, "lower_mark_eV": -14.0, "upper_mark_eV": -13.4}, "Cu 3d": {"electrons_per_atom": 9.6, "centre_eV": -2.76, "lower_mark_eV": -4.2, "upper_mark_eV": -1.0}, "Cr 3d": {"electrons_per_atom": 5.0, "centre_eV": -3.12, "lower_mark_eV": null, "upper_mark_eV": -0.8}, "S 3p": {"electrons_per_atom": 4.8, "centre_eV": -3.04, "lower_mark_eV": -4.6, "upper_mark_eV": -0.9}}, "states_at_the_fermi_level_per_eV_per_atom": 0.45, "mean_states_per_eV_per_atom_in_ranges_from_the_fermi_level": {"−1.5 to 0 eV": 0.58, "−0.3 to 0 eV": 0.37, "0 to 0.3 eV": 0.28, "0 to 1.5 eV": 0.24}, "shares_at_the_fermi_level_percent": {"Cr 3d": 45, "S 3p": 44, "Cu 3d": 6, "the rest": 5}, "states_at_the_fermi_level_per_eV_per_atom_of_its_element": {"Cu 3d": 0.22, "Cr 3d": 1.61, "S 3p": 0.4}}, "ground_state": {"method": "r²SCAN+rVV10", "program": "our DFT code", "energy_above_hull_meV_per_atom": 44, "magnetic_order": "ferromagnetic", "kind_of_order_is_decided_in_this_method": false}, "notes_on_the_results": {"notes": ["Part of Cr 3d lies far down, among the s bands, which pull its lower mark down to −6.4 eV, so that isn't given as a value.", "Within 1.5 eV of the Fermi level the density of states, per eV and atom and averaged over about 0.1 eV, is highest (1.32) at −1.15 eV. It stays above half of that from −1.28 to −0.88 eV. Unaveraged, it is under 0.002, as in a gap or a very light band, from about +0.53 to +0.83 eV.", "The remaining notes are on the crystal's structure and ground state.", "The magnetic order is undecided, since the lowest states are too close to rank with confidence."]}, "run_times": {"this_property": ["Our DFT code, r²SCAN+rVV10 single point with density of states (16 atoms, 8×8×8 k-mesh, 14×14×14 k-mesh for the density of states, spin-polarised): 5.4 min on 16 vCPUs (Intel Xeon)."]}}